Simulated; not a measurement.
{"formula": "Pt5AuSi", "space_group": "P4/mmm", "property": "optical response and colour of a metal", "method": {"name": "r²SCAN", "program": "dft", "known_error": "In our tests on 21 metals, its reflectance near 633 nm missed the measured one by 4 percentage points in the median, but by 19 to 28 in copper, TiN and AuAl₂, and in an earlier test by 38 in VN."}, "notes": ["The spectrum is that of independent particles, without local fields or spin–orbit coupling. The free electrons' damping isn't calculated, but taken as 0.1 eV. The transitions between bands are smeared by 0.1 eV, and their lifetimes, which would smooth peaks and dips, are left out.", "A reflectance is a flat surface's at normal incidence, and the colour is that of its mirror reflection in daylight. They and ε are means over polarisations. The film is free-standing and has that mean ε, and the sunlight is AM1.5G. The sphere is far smaller than the wavelength, and a value for a range is a mean over photon energy.", "The lowest plasmon is taken as the first energy at which ε₁ rises through zero with an ε₂ under 2, or under 5 if that zero is sharp. The strongest peak of energy loss can lie far higher. Over 8 eV ε₁ often grazes zero, so the plasmon can be many eV wide, and another zero could have counted. Its energy hasn't been tested against measurement."], "structure": {"cell": {"a": 3.921, "c": 7.146}, "sites": [["Pt", "1a", 0, 0, 0], ["Pt", "4i", 0, 0.5, 0.2976], ["Au", "1c", 0.5, 0.5, 0], ["Si", "1b", 0, 0, 0.5]], "relaxed_in": "r²SCAN", "starting_structure": "a calculated one from the Alexandria database"}, "values": {"unscreened_plasma_energy_of_free_electrons_eV": 6.53, "least_unscreened_plasma_energy_over_polarisations_eV": 5.53, "polarisation_of_plasmon_and_onset": "across c", "lowest_plasmon_eV": 21.08, "interband_onset_eV": null, "reflectance_percent": {"450 nm": 55, "550 nm": 64, "633 nm": 65, "650 nm": 65}, "permittivity_at_633_nm": {"ε1": -10, "ε2": 20}, "interband_ε2": {"0.5 eV": 69, "0.75 eV": 38, "1 eV": 27, "1.25 eV": 23, "1.5 eV": 23, "2 eV": 19, "3 eV": 10, "5 eV": 6.4}, "plasmonic_quality_−ε1/ε2_at_633_nm": 0.49, "colour_CIELAB": {"L*": 84, "a*": -3, "b*": 8, "C*": 8}, "sunlight_absorbed_by_an_opaque_piece_percent": 31, "daylight_through_a_10_nm_film_percent": 24, "width_of_hyperbolic_range_eV": 0.0, "absorption_of_a_small_sphere_in_water_um2_per_um3": {"400 to 700 nm": 18, "700 to 1350 nm": 4.5}, "mean_interband_ε2_from_800_to_2500_nm": 32}, "ground_state": {"method": "r²SCAN", "program": "dft", "energy_above_hull_meV_per_atom": 41, "magnetic_order": "none"}, "notes_on_the_results": {"notes": ["The free electrons' plasma energy is 6.53 eV (7.0 across c and 5.5 along c). The plasmon is given for light polarised across c, where the crystal conducts best. That polarisation's ε₁ first rises through zero at 5.62 eV, but with an ε₂ of 5.7 that is too damped to count as a plasmon. The lowest zero that is sharp, or has little loss, is the plasmon at 21.08 eV.", "For light polarised across c, the ε₂ of the transitions between bands is already over 1 at 0.3 eV, the lowest energy that is looked at, so no onset is given. A clear window, in which it stays under 1 just above the plasmon, is looked for only where the plasmon lies under 5 eV.", "At 633 nm, by axis, ε is −13 + 21i across c and −4.7 + 18i along c. Depending on the polarisation, it reflects 68% across c and 58% along c, a contrast of 10 points.", "The absorption of a small sphere of it in water has no strong, clear peak between 0.5 and 5 eV, but rises to 67 μm² per μm³ by 5 eV. The sphere's plasmon needs ε₁ near −3.5 and a small ε₂.", "From 7.05 eV to 7.49 eV, ε₁ is negative for one polarisation and positive for another, and that is the widest of several such stretches. But to count as hyperbolic it has to be larger in size than ε₂ in both, and no such range is 0.05 eV wide. Within that stretch it comes nearest at 7.20 eV, where ε is −0.19 + 5.3i across c and 2.1 + 5.2i along c."]}, "run_times": {"this_property": ["r²SCAN single point with independent-particle optics (7 atoms, 512 k-points, 117 bands, k·p interpolation between the k-points): 78 s on 4 vCPUs (AMD EPYC)."]}}